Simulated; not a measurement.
{"formula": "Y3Ag5Zn6", "space_group": "Immm", "property": "electric field gradients and quadrupole couplings", "method": {"name": "r²SCAN", "program": "dft", "known_error": "In our tests on 74 crystals, 83 quadrupole couplings of various elements lay typically 10% from the measured ones, and within 25% four times in five, though small ones can be far off."}, "notes": ["The gradients are for atoms at rest. Vzz is the tensor's principal value of largest size. A coupling is the size of eQVzz/h, for the isotope's tabulated quadrupole moment Q (Stone, IAEA, INDC(NDS)-0833, 2021). A site's number counts its element's sites in the structure's order."], "caution": "Some of these results are doubtful; see the notes after them.", "values": {"sites": {"Y1": {"Vzz_1e21_V_per_m2": -3.92, "asymmetry": 0.66}, "Y2": {"Vzz_1e21_V_per_m2": -3.28, "asymmetry": 0.23}, "Ag1": {"Vzz_1e21_V_per_m2": -3.58, "asymmetry": 0.77}, "Ag2": {"Vzz_1e21_V_per_m2": -6.86, "asymmetry": 0.38}, "Zn1": {"Vzz_1e21_V_per_m2": -3.71, "asymmetry": 0.79, "Vzz_axis": "along c", "isotope": "67Zn", "quadrupole_coupling_size_MHz": 10.9, "highest_NQR_line_MHz": 2.99}, "Zn2": {"Vzz_1e21_V_per_m2": 3.87, "asymmetry": 0.42, "Vzz_axis": "at 82° to its shortest bond (to Ag)", "isotope": "67Zn", "quadrupole_coupling_size_MHz": 11.4, "highest_NQR_line_MHz": 3.32}}}, "structure": {"cell": {"a": 4.347, "b": 9.379, "c": 12.972}, "sites": [["Y", "2a", 0, 0, 0], ["Y", "4i", 0, 0, 0.3026], ["Ag", "2d", 0.5, 0, 0.5], ["Ag", "8l", 0, 0.3529, 0.3313], ["Zn", "4h", 0, 0.195, 0.5], ["Zn", "8l", 0, 0.2854, 0.1263]], "relaxed_in": "r²SCAN", "starting_structure": "a calculated one from the Alexandria database"}, "ground_state": {"method": "r²SCAN", "program": "dft", "energy_above_hull_meV_per_atom": 60, "magnetic_order": "none"}, "notes_on_the_results": {"notes": ["At Y1, Y2, Ag1 and Ag2, a coarser mesh of k-points may change the gradient by up to a quarter, or by 0.04 × 10²¹ V/m² where it is small."]}, "run_times": {"this_property": ["r²SCAN single point with electric field gradients, 2 runs (14 atoms): 20 s (324 k-points) and 33 s (675 k-points) on 16 vCPUs (Intel Xeon)."]}}